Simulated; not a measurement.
{"title": "First ligand exchange, on hydroxylated monoclinic HfO₂(-111), with 2.3 terminal OH and 2.3 bridging OH per nm²: BBr₃ binds at O–H and loses Br as HBr", "sort": "first ligand exchange", "process": "Steps of this sort occur in a precursor's half-cycle of atomic layer deposition. These molecules and this surface are one of many combinations that were calculated for comparison, and need not be a working process.", "equation": "O–H* + BBr₃ → O–BBr₂* + HBr", "notation": "A star marks what is bound to the surface.", "surface": "hydroxylated monoclinic HfO₂(-111), with 2.3 terminal OH and 2.3 bridging OH per nm²", "molecules": ["BBr₃, boron tribromide", "HBr, hydrogen bromide"], "series": [{"series": "on several surfaces: BBr₃ binds at X–H and loses Br as HBr", "what_changes": "the surface", "here": "hydroxylated monoclinic HfO₂(-111), with 2.3 terminal OH and 2.3 bridging OH per nm²"}, {"series": "on hydroxylated monoclinic HfO₂(-111), with 2.3 terminal OH and 2.3 bridging OH per nm²: MBr₃ binds at O–H and loses Br as HBr", "what_changes": "the central atom M", "here": "B"}, {"series": "on hydroxylated monoclinic HfO₂(-111), with 2.3 terminal OH and 2.3 bridging OH per nm²: BL₃ binds at O–H and loses L as HL", "what_changes": "the ligand L", "here": "Br"}], "method": {"slab": "The slab was cut from the bulk crystal, with 3 trilayers, of which the lowest is held. Water was split on it, at places that were sought with the learned potential PET-MAD and ranked in r²SCAN+rVV10. Its back has the same ending, which is held too. The cell has r²SCAN+rVV10's own lattice constants. A terminal OH can lean over to bridge two Hf at almost no change of energy, so an adsorbate can move it. On the like face of ZrO₂ every OH is bridging. For this record DFT relaxed all but the 45 held atoms of the slab's 126 (Hf₃₆H₁₂O₇₈), in a periodic cell of 11.87 by 12.09 Å at 114° (1.31 nm²) that is 27.5 Å high. Any DFT that went into making the slab beforehand, as for its lattice constants, was done in our DFT code, another plane-wave PAW code.", "dft": "Plane-wave PAW DFT in VASP 6.6.1, with a cutoff of 500 eV, the Γ point alone, Gaussian smearing of 0.01 eV and a dipole correction. Each gas is one molecule in a box, at the same cutoff. The PAW datasets are VASP's B_GW, Br_GW, H_GW, Hf_sv_GW and O_GW_new, whose projectors are applied in real space on slabs. Structures were converged on r²SCAN+rVV10's own forces, to 0.03 eV/Å unless a doubt says otherwise, by our optimiser, in which a learned potential only chooses the next point. Each energy is then a single point from a fresh start, with its total moment held at a whole number. Where a closed shell on a slab had orbitals that polarise easily, or a narrow gap, a start with opposed moments was tried too, and a triplet if that won, if the gap was narrow or, in r²SCAN+rVV10, if one atom had filled and empty levels close together. A molecule with a small gap was tried at other total moments. Other methods began from r²SCAN+rVV10's moments, and on a slab kept an open shell's total. The lowest state is given, and that search can miss a lower one. The values in HSE06-D3(BJ), rev-vdW-DF2 and RPBE are such single points on r²SCAN+rVV10's structures, and not those methods' own minima or saddles. RPBE has no dispersion term, so can put a state that dispersion binds, as it does a large adsorbed molecule, far too high. Short launches in RPBE start each run, seed its spins, and print the charges of r²SCAN+rVV10's orbitals, which they then hold still. Their energies and forces, of which VASP can warn, aren't used.", "search": "Paths were searched with the potential PET-MAD (PET-MAD-S 1.6, learned from r²SCAN without spin), with D3(BJ) added. From 16 choices of reacting atoms it relaxed 207 poses with the bonds half made, tried to climb from 26 of them to saddles, and drove the bonds from 20 other starts, and found 9 paths, repeats included. The choices were of these sorts: at an OH bonded to one Hf, with that group's own hydrogen; at an OH bonded to two Hf, with that group's own hydrogen; at an OH bonded to two Hf, with the proton of a neighbour, an OH bonded to one Hf; at an OH bonded to one Hf, with the proton of a neighbour, an OH bonded to two Hf; at an O atom bonded to three Hf, with the proton of a neighbour, an OH bonded to two Hf; at an O atom bonded to three Hf, with the proton of a neighbour, an OH bonded to one Hf. A second learned potential made 145 further searches for saddles and relaxed 200 poses of the adsorbed gas. 3 of the lowest paths were then tried in DFT. The record gives one that runs downhill from the gas if there is one, and otherwise the lowest, preferring those without side reactions. Each saddle has a negative curvature in DFT, and was followed down on both sides. A lower path, or another reaction altogether, may exist. Any barrier between the gas and the path's start wasn't searched for in DFT.", "zero_point_terms": "They are harmonic, from the vibrations of 11 atoms at and around the reacting bonds, with all the others held. Each is for r²SCAN+rVV10's own states, and needn't suit a method whose value is between others. DFT's are from central differences of 0.03 Å, which soften the turning of an X–H, so that a free H₂'s or HF's reads up to about 200i cm⁻¹. "}, "known_errors": ["This sort of step missed our check against measurements. Against 4 measured apparent activation energies, of silanes with silica's OH and of water with Al–CH₃, with zero-point terms added, r²SCAN+rVV10 was off by 0.27 eV on average (31% of their mean size), and too low in 2. On the same structures the error was 0.26 eV (30%) in HSE06-D3(BJ), 0.28 eV (33%) in rev-vdW-DF2, 0.48 eV (56%) in RPBE. Of 5 differences over 0.3 eV between those cases, r²SCAN+rVV10 had the right sign in 3, and was off by 0.45 eV (55%) on average. One reference was measured in supercritical CO₂, and one is our slope through two measured rates. No barrier of a metal precursor, or on a nitride, was checked. As a rough test of energies, one molecule's ligand exchanges in r²SCAN+rVV10 released this share of a whole cycle's measured heat, which includes the film's condensation: 72% for Al₂O₃. These checks, and any counts of repeated searches, are from calculations in our DFT code, another code. On our DFT code's structures for 81 cases, VASP's barriers and energies differed from that code's by a mean 0.016 eV in r²SCAN+rVV10 (1.4% of their mean size), by 0.009 eV or less in HSE06-D3(BJ) and RPBE (under 1%), and by 0.031 eV in rev-vdW-DF2 (3%). In the 38 quickest of 64 cases that were repeated whole, r²SCAN+rVV10's values differed by a median 0.013 eV (1%). But three of those searches ended with another path or site, and had values up to fourfold, or 1.5 eV, apart.", "In 97 random steps of this kind, searched with one potential, a second search with twice the tries found a path more than 0.1 eV lower, or one with no barrier, in 16, where barriers averaged 0.9 eV. Three slower ones hadn't ended, and neither search can find a mechanism that wasn't among its routes.", "In our DFT code, a finer k-mesh moved barriers and reaction energies by under 0.01 eV on average (under 1%), and by 0.17 eV at most.", "Energies are electronic ones, extrapolated to no smearing, with no zero-point, thermal or entropy terms and no spin–orbit coupling. They hold for this slab and coverage, and the slab's size wasn't varied for this case."], "doubts": ["Some of these results are doubtful; see the notes after them."], "reacting_bonds": {"site_and_mechanism": "at an OH bonded to two Hf, with the proton of a neighbour, an OH bonded to one Hf", "bonds_to_form": ["H124–Br128", "B127–O115"], "bonds_to_break": ["O121–H124"], "pairs_that_the_search_drew_together": ["H118–O121"], "bonds_free_to_break_or_stay": ["B127–Br128", "O115–H118"]}, "outcome": "One saddle was found on the path. After that the atoms had to be dragged into the product's bonding, and fell out of it when they were let go, so the path's end is no minimum. The path's end lies 0.98 eV above the saddle, so the whole step needs more than its barrier. The path's largest rise is from the path's start to the products apart.", "values": [{"quantity": "barrier, for a later part of the step", "definition": "The energy of the saddle less that of the path's start.", "eV": {"r²SCAN+rVV10": 0.51, "HSE06-D3(BJ)": 0.56, "rev-vdW-DF2": 0.5, "RPBE": 0.41}, "agreement": "The slab's 3 methods with dispersion span 0.06 eV, or 12% of r²SCAN+rVV10's value.", "zero_point_term_to_add_eV": {"r²SCAN+rVV10": -0.02}}, {"quantity": "saddle's energy from the gas, for a later part of the step", "definition": "The energy of the saddle less that of the reactants apart. It's negative where the saddle lies below the gas's level.", "eV": {"r²SCAN+rVV10": -2.18, "HSE06-D3(BJ)": -2.36, "rev-vdW-DF2": -1.93, "RPBE": -0.6}, "agreement": "The slab's 3 methods with dispersion agree on the sign, and span 0.43 eV, or 20% of r²SCAN+rVV10's value. RPBE, without dispersion, has the same sign as r²SCAN+rVV10.", "zero_point_term_to_add_eV": {"r²SCAN+rVV10": 0.02}}, {"quantity": "largest rise", "definition": "Each method's own largest rise from one state to a later one, between the reactants and the products, among the states that it calculated. In r²SCAN+rVV10 it's from the path's start to the products apart.", "eV": {"r²SCAN+rVV10": 1.69, "HSE06-D3(BJ)": 1.79, "rev-vdW-DF2": 1.53, "RPBE": 0.65}, "agreement": "The slab's 3 methods with dispersion span 0.26 eV, or 15% of r²SCAN+rVV10's value.", "zero_point_term_to_add_eV": {"r²SCAN+rVV10": -0.17}}, {"quantity": "reaction energy", "definition": "The energy of the products apart less that of the reactants apart. It's negative where the step releases energy. The surface after was relaxed from this path's end, and may not be in its lowest form.", "eV": {"r²SCAN+rVV10": -0.99, "HSE06-D3(BJ)": -1.12, "rev-vdW-DF2": -0.89, "RPBE": -0.36}, "agreement": "The slab's 3 methods with dispersion agree on the sign, and span 0.23 eV, or 23% of r²SCAN+rVV10's value. RPBE, without dispersion, has the same sign as r²SCAN+rVV10.", "zero_point_term_to_add_eV": {"r²SCAN+rVV10": -0.13}}, {"quantity": "reaction energy to the lowest product found", "definition": "The same equation's energy, to the lowest product of a separate search over sites and conformers, which a learned potential proposed and DFT relaxed. No path to that product was calculated. This case's series take this value. Its route or site, before it relaxed: at an O atom bonded to three Hf, with the proton of a neighbour, an OH bonded to one Hf.", "eV": {"r²SCAN+rVV10": -2.5, "HSE06-D3(BJ)": -2.74, "rev-vdW-DF2": -2.23, "RPBE": -1.21}, "agreement": "The slab's 3 methods with dispersion agree on the sign, and span 0.51 eV, or 20% of r²SCAN+rVV10's value. RPBE, without dispersion, has the same sign as r²SCAN+rVV10."}], "notes": ["Where two minima follow each other on the path, the saddle between them wasn't located. They can differ in conformation or in bonding.", "No rate is given, since the barrier or the vibrations that were calculated don't support one.", "HSE06-D3(BJ)'s exact exchange is on VASP's coarser grid (PRECFOCK = Fast). "], "states": {"about": "All of these are r²SCAN+rVV10's, unless a key names another method. An atom's number is its place in the cell, and a bonded neighbour is any atom within about 1.3 times the sum of the covalent radii, which at a saddle can be a mere contact. Energies count from the surface before the step, with any arriving gas far away. An imaginary wavenumber is from DFT's curvature along a direction that the optimiser's model gave, so its size is roughly a lower limit. Stiff vibrations are the harmonic ones above 1300 cm⁻¹, of the atoms around the reacting bonds alone. A slab's gap and edges are those of the whole thin slab at its k-points, surface states and underside included, so they aren't the material's own. Where a molecule has no bound empty level, its LUMO is a state of its box. The dipole is the whole cell's, and is positive where its positive end is on top. Bader's charges are from VASP's smooth valence density, in basins that critic2 found, and in tests lay up to 0.23 e from those of our DFT code (about 6% of Si's, and 10% of H's). ", "in_order": [{"state": "the surface before the step", "is": "a minimum", "lengths_Å": {"O121–H124": 0.96, "H118–O121": 1.73, "O115–H118": 1.0}, "stiff_vibrations_per_cm": [3113, 3812], "bonded_neighbours_Å": {"O115": "H118 1.00, Hf108 2.12, Hf92 2.16", "H118": "O115 1.00", "O121": "H124 0.96, Hf97 2.04", "H124": "O121 0.96"}, "bader_charges_e": {"O115": -1.34, "H118": 0.68, "O121": -1.29, "H124": 0.61}, "gap_eV": {"r²SCAN+rVV10": 4.84, "HSE06-D3(BJ)": 5.93}, "band_edges_from_the_vacuum_eV": {"r²SCAN+rVV10": {"highest_filled": -7.02, "lowest_empty": -2.18}, "HSE06-D3(BJ)": {"highest_filled": -7.75, "lowest_empty": -1.82}}, "dipole_e_Å": 0.01}, {"state": "the arriving gas", "is": "a molecule of BBr₃", "lengths_Å": {"B127–Br128": 1.9}, "bonded_neighbours_Å": {"B127": "Br130 1.90, Br128 1.90, Br129 1.90", "Br128": "B127 1.90"}, "bader_charges_e": {"B127": 1.72, "Br128": -0.57}, "homo_lumo_gap_eV": {"r²SCAN+rVV10": 4.67, "HSE06-D3(BJ)": 5.42}}, {"state": "the path's start", "is": "a minimum", "energy_eV": -2.69, "lengths_Å": {"H124–Br128": 3.0, "B127–O115": 1.36, "O121–H124": 0.97, "H118–O121": 0.97, "B127–Br128": 2.0, "O115–H118": 2.72}, "stiff_vibrations_per_cm": [1576, 3638, 3755], "bonded_neighbours_Å": {"O115": "B127 1.36, Hf92 2.14, Hf108 2.24", "H118": "O121 0.97", "O121": "H124 0.97, H118 0.97, Hf97 2.26", "H124": "O121 0.97", "B127": "O115 1.36, Br128 2.00, Br129 2.10, Br130 2.21", "Br128": "B127 2.00"}, "bader_charges_e": {"O115": -1.52, "H118": 0.69, "O121": -1.32, "H124": 0.67, "B127": 1.8, "Br128": -0.6, "sum over the atoms from the gas": 0.09}, "gap_eV": {"r²SCAN+rVV10": 4.44, "HSE06-D3(BJ)": 5.35}, "dipole_e_Å": -0.31, "other_bonds_since_the_reactants": "Hf102–Br129 and Hf108–Br130 formed"}, {"state": "the saddle", "is": "a saddle", "energy_eV": -2.18, "lengths_Å": {"H124–Br128": 2.06, "B127–O115": 1.32, "O121–H124": 1.01, "H118–O121": 0.97, "B127–Br128": 2.77, "O115–H118": 4.83}, "angles_deg": {"O121–H124–Br128": 156, "B127–Br128–H124": 108, "Br128–B127–O115": 95, "H118–O115–B127": 80}, "stiff_vibrations_per_cm": [1340, 1551, 2856, 3757], "bonded_neighbours_Å": {"O115": "B127 1.32, Hf92 2.12, Hf108 2.23", "H118": "O121 0.97", "O121": "H118 0.97, H124 1.01, Hf97 2.27", "H124": "O121 1.01", "B127": "O115 1.32, Br129 1.93, Br130 2.02", "Br128": "Hf100 3.28"}, "bader_charges_e": {"O115": -1.52, "H118": 0.64, "O121": -1.31, "H124": 0.65, "B127": 1.92, "Br128": -0.66}, "gap_eV": {"r²SCAN+rVV10": 4.12, "HSE06-D3(BJ)": 4.97}, "dipole_e_Å": -0.32}, {"state": "intermediate 1", "is": "a minimum", "energy_eV": -2.63, "lengths_Å": {"H124–Br128": 2.18, "B127–O115": 1.3, "O121–H124": 1.0, "H118–O121": 0.97, "B127–Br128": 4.36, "O115–H118": 2.89}}, {"state": "the path's end", "is": "no minimum, but the point to which the atoms were dragged", "energy_eV": -1.19, "lengths_Å": {"H124–Br128": 1.42, "B127–O115": 1.3, "O121–H124": 2.73, "H118–O121": 0.96, "B127–Br128": 4.72, "O115–H118": 3.51}, "other_bonds_since_the_reactants": "Hf108–Br130 formed"}, {"state": "the surface after the step", "is": "a minimum", "lengths_Å": {"B127–O115": 1.3, "H118–O121": 0.96, "O115–H118": 3.75}, "stiff_vibrations_per_cm": [1430, 3832], "bonded_neighbours_Å": {"O115": "B127 1.30, Hf92 2.18, Hf108 2.28", "H118": "O121 0.96", "O121": "H118 0.96, Hf97 1.98", "B127": "O115 1.30, Br129 1.90, Br130 2.00"}, "bader_charges_e": {"O115": -1.51, "H118": 0.61, "O121": -1.26, "B127": 1.96}, "gap_eV": {"r²SCAN+rVV10": 4.8, "HSE06-D3(BJ)": 5.91}, "band_edges_from_the_vacuum_eV": {"r²SCAN+rVV10": {"highest_filled": -7.02, "lowest_empty": -2.22}, "HSE06-D3(BJ)": {"highest_filled": -7.78, "lowest_empty": -1.87}}, "dipole_e_Å": -0.02, "other_bonds_since_the_reactants": "Hf108–Br130 formed"}, {"state": "the leaving gas", "is": "a molecule of HBr", "lengths_Å": {"H124–Br128": 1.42}, "stiff_vibrations_per_cm": [2644], "bonded_neighbours_Å": {"H124": "Br128 1.42", "Br128": "H124 1.42"}, "bader_charges_e": {"H124": 0.12, "Br128": -0.12}, "homo_lumo_gap_eV": {"r²SCAN+rVV10": 6.78, "HSE06-D3(BJ)": 7.31}}]}, "structures": {"about": "Positions in Å of the reacting groups and the atoms that hold them, with the vacuum along +z. The slab is periodic in its plane, so two bonded atoms may be printed a cell apart. The minima and saddles are r²SCAN+rVV10's."}, "notes_on_the_results": {"doubts": ["At the path's start O115–H118 parted already. No saddle was located for that, and one may lie higher.", "This path's product lies 1.5 eV above the lowest that was found in r²SCAN+rVV10, so the rise to it is this path's alone, and the step's may be far lower."]}, "run_times": ["search for the step's paths with the learned potential PET-MAD and D3(BJ) (130 atoms): 7,452 s on 16 vCPUs (AMD EPYC).", "first guesses at the step's saddles with the learned potential PET-MAD and D3(BJ) (130 atoms): 329 s on 16 vCPUs (Intel Xeon).", "searches for saddles and their ends with a learned potential, and not DFT, 3 runs (130 atoms): 15 to 427 s each on one shared H100.", "turning groups about their bonds, with no energies: 2 s on 4 vCPUs (Intel Xeon).", "relaxations with a learned potential, and not DFT, 2 runs (128 to 130 atoms): 29 to 32 s each on one shared H100.", "checks of the proposed structures with the learned potential PET-MAD and D3(BJ), 2 runs (130 atoms): 39 to 572 s each on 8 vCPUs (AMD EPYC).", "r²SCAN+rVV10 relaxation in VASP, with the learned potential PET-MAD choosing the steps (126 atoms): 1,140 s on 16 vCPUs (Intel Xeon).", "r²SCAN+rVV10 single point in VASP, after a rough start in RPBE, 11 runs (126 to 130 atoms): 357 to 827 s each on 32 vCPUs (AMD EPYC, Intel Xeon).", "r²SCAN+rVV10 relaxation of a molecule in VASP, with the learned potential PET-MAD choosing the steps, 2 runs (2 to 4 atoms): 83 to 153 s each on 8 vCPUs (AMD EPYC).", "r²SCAN+rVV10 single point of a molecule in VASP, after a rough start in RPBE, 2 runs (2 to 4 atoms): 112 to 167 s each on 8 vCPUs (AMD EPYC).", "r²SCAN+rVV10 search for saddles and their ends in VASP, with the learned potential PET-MAD choosing the steps, 3 runs (130 atoms): 17,933 to 38,418 s each on 32 vCPUs (AMD EPYC).", "r²SCAN+rVV10 relaxation in VASP, with the learned potential PET-MAD choosing the steps, 6 runs (128 to 130 atoms): 524 to 775 s each on 32 vCPUs (AMD EPYC, Intel Xeon).", "search for the lowest product with the learned potential PET-MAD and D3(BJ) (130 atoms): 640 s on 16 vCPUs (AMD EPYC).", "rev-vdW-DF2 single point in VASP, after a rough start in RPBE, 5 runs (126 to 130 atoms): 390 to 922 s each on 16 vCPUs (AMD EPYC, Intel Xeon).", "RPBE single point in VASP, after a rough start in RPBE, 5 runs (126 to 130 atoms): 222 to 786 s each on 16 vCPUs (AMD EPYC, Intel Xeon).", "HSE06-D3(BJ) single point in VASP, after a rough start in RPBE, 5 runs (126 to 130 atoms): 1,414 to 4,979 s each on 32 vCPUs (AMD EPYC).", "rev-vdW-DF2 single point of a molecule in VASP, after a rough start in RPBE, 2 runs (2 to 4 atoms): 37 to 52 s each on 8 vCPUs (AMD EPYC).", "RPBE single point of a molecule in VASP, after a rough start in RPBE, 2 runs (2 to 4 atoms): 16 to 30 s each on 8 vCPUs (AMD EPYC, Intel Xeon).", "HSE06-D3(BJ) single point of a molecule in VASP, after a rough start in RPBE, 2 runs (2 to 4 atoms): 25 to 36 s each on 8 vCPUs (AMD EPYC).", "r²SCAN+rVV10 force constants by finite differences in VASP, 4 runs (126 to 130 atoms): 5,608 to 10,606 s each on 32 vCPUs (AMD EPYC, Intel Xeon).", "r²SCAN+rVV10 force constants by finite differences in VASP, 2 runs (2 to 4 atoms): 288 to 778 s each on 8 vCPUs (AMD EPYC)."]}